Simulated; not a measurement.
{"formula": "Au2InGa3", "space_group": "P-4m2", "property": "plasma frequency and Fermi velocity", "method": {"name": "r²SCAN", "program": "The DFT code and BoltzTraP2 26.3.1", "known_error": "In our tests on 28 metals, its plasma frequencies missed the measured ones by 13% in the median and were mostly too high, most of all in the magnets Fe and FeSn, at 1.7 and 2.6 times the measured."}, "notes": ["BoltzTraP2 interpolated the bands from 1024 irreducible k-points. The sums over the Fermi surface are at 300 K, without spin–orbit coupling. The plasma frequency is Drude's, unscreened. All electrons are taken to have one mean free path λ, which isn't calculated. Correlations that make electrons heavier are left out."], "structure": {"cell": {"a": 4.389, "c": 6.297}, "sites": [["Au", "2g", 0, 0.5, 0.2657], ["In", "1a", 0, 0, 0], ["Ga", "1b", 0.5, 0.5, 0], ["Ga", "1c", 0.5, 0.5, 0.5], ["Ga", "1d", 0, 0, 0.5]], "relaxed_in": "r²SCAN", "starting_structure": "a calculated one from the Open Quantum Materials Database"}, "values": {"plasma_frequency_eV": 7.3, "rms_fermi_velocity_1e5_m_per_s": 11.8, "resistivity_times_mean_free_path_1e-16_ohm_m2": 11.4, "lowest_plasma_frequency_eV": 7.26, "highest_plasma_frequency_eV": 7.32, "resistivity_times_mean_free_path_along_best_axis_1e-16_ohm_m2": 11.3, "resistivity_times_mean_free_path_along_worst_axis_1e-16_ohm_m2": 11.5}, "ground_state": {"method": "r²SCAN", "program": "dft", "energy_above_hull_meV_per_atom": 23, "magnetic_order": "none"}, "notes_on_the_results": {"notes": ["The plasma frequency is 7.32 eV in the ab plane and 7.26 along c, with a root mean square of 7.30. On their own k-mesh, these sums have 0.29 states per eV and atom at the Fermi level.", "The resistivity times λ is 11.3 × 10⁻¹⁶ Ω m² in the ab plane and 11.5 along c, with a harmonic mean of 11.4."]}, "run_times": {"this_property": ["r²SCAN single point with band energies, 2 runs (6 atoms, 392 k-points): 17 s (bands at 168 k-points) and 20 s (bands at 75 k-points) on 4 vCPUs (AMD EPYC).", "r²SCAN single point with band energies, 5 runs (6 atoms, 392 k-points): from 8 s (bands at 320 k-points) to 18 s (bands at 1,024 k-points) on 16 vCPUs (AMD EPYC), summing to 61 s.", "BoltzTraP2, band interpolation and Boltzmann transport, 4 runs (6 atoms, 6 bands): from 9 s (75 irreducible k-points) to 17 s (1,024 irreducible k-points) on 4 vCPUs (AMD EPYC), summing to 48 s.", "Together these used 22 vCPU-minutes."]}}